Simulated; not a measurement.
{"formula": "Ba2Pt3RhO12", "space_group": "R-3m", "property": "Bader charges", "method": {"name": "r²SCAN, with Bader's analysis of the density", "program": "our DFT code", "known_error": "In our tests on over 100 crystals, our DFT code's and VASP's mean charges of an element differed by 0.01 e in the median, and by about 0.3 e at most, in perchlorates, where our DFT code's match a calculation with all the electrons."}, "notes": ["A Bader charge is not an oxidation state: in a salt it's usually smaller, and in an alloy it also counts how the atoms share the space.", "Our own script averages the atoms' charges, and gives any maximum of the density on a bond between two like atoms of a non-metal or metalloid to those atoms.", "Electrons between the atoms, as in an electride, count as an atom's unless the density has a maximum there.", "The values leave out spin–orbit coupling.", "The remaining notes are on the crystal's structure and ground state.", "Without a U, r²SCAN can turn an insulating oxide or halide with moments into a metal.", "The magnetic orders were compared without spin–orbit coupling, which is strong on Pt and Rh, and can change which is lowest.", "r²SCAN can give a metal moments that are too large, or that the real one lacks, and can choose the wrong order."], "caution": "The crystal's structure or ground state is in some doubt; see the notes after the results.", "values": {"mean_charges_e": {"Ba": 1.71, "Pt": 1.86, "Rh": 1.83, "O": -0.9}, "mean_basin_volumes_Å3": {"Ba": 26.7, "Pt": 11.8, "Rh": 10.3, "O": 12.3}}, "structure": {"cell": {"a": 7.032, "c": 17.333}, "sites": [["Ba", "6c", 0, 0, 0.3707], ["Pt", "9d", 0.5, 0, 0.5], ["Rh", "3a", 0, 0, 0], ["O", "18h", 0.1391, 0.8609, 0.1967], ["O", "18h", 0.1379, 0.8621, 0.9445]], "relaxed_in": "r²SCAN", "starting_structure": "a calculated one from the Alexandria database"}, "ground_state": {"method": "r²SCAN", "program": "our DFT code", "energy_above_hull_meV_per_atom": 65, "magnetic_order": "ferromagnetic"}, "notes_on_the_results": {"notes": ["The remaining notes are on the crystal's structure and ground state.", "The Rh ions lie on a symmetry axis and, by a rough count from the net moment, may have their d level partly filled, and no run started from a Jahn–Teller distortion that alternates from ion to ion. So r²SCAN could have missed a gap that needs such a distortion, or an order of the orbitals or charges.", "Spin–orbit coupling takes the ground state's density of states at the Fermi level from 0.26 to 0.44 per eV per atom."]}, "run_times": {"this_property": ["Our DFT code, r²SCAN single point with Bader charges (18 atoms, 392 k-points, spin-polarised): 38 s on 16 vCPUs (AMD EPYC)."]}}